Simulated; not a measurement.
{"formula": "Ba3CaRhO6", "space_group": "R-3c", "property": "vacancy", "of": {"defect": "Rh vacancy", "charge": 0}, "method": {"name": "r²SCAN supercell, relaxed in a fixed cell", "program": "dft", "known_error": "In 25 pure metals the vacancy's energy was 0.3 eV from the measured one on average and up to 1.1 eV off, and five vacancies other than O's in compounds with a gap were 0.2 to 1.1 eV too low; no alloy or metallic compound was checked, and of magnetic compounds only two oxides, whose O vacancies were 0.3 and 0.9 eV too high."}, "notes": ["Only the neutral defect was calculated, though in a crystal with a gap a charged one may cost less.", "The remaining notes are on the crystal's structure and ground state.", "r²SCAN can choose the wrong magnetic order, or give one to a crystal that really has none."], "caution": "The crystal's structure or ground state is in some doubt; see the notes after the results.", "values": {"formation_energy_with_its_atom_put_in_its_element_eV": null, "element_as": null, "change_of_net_moment_muB": null}, "structure": {"cell": {"a": 10.241, "c": 11.7}, "sites": [["Ba", "18e", 0.3634, 0, 0.25], ["Ca", "6a", 0, 0, 0.25], ["Rh", "6b", 0, 0, 0], ["O", "36f", 0.0186, 0.168, 0.3943]], "relaxed_in": "r²SCAN", "starting_structure": "a guess, made by putting other elements into another crystal's structure, and relaxing or resizing it with learned potentials"}, "ground_state": {"method": "r²SCAN", "program": "dft", "energy_above_hull_meV_per_atom": 0, "magnetic_order": "ferromagnetic", "kind_of_order_is_decided_in_this_method": false}, "notes_on_the_results": {"notes": ["Its energy isn't settled. It changes the moments of atoms over 5.2 Å away by up to 0.4 μB, so the supercell has left the crystal's magnetic state. In a supercell of 66 atoms that repeats every 10.2 Å, the calculation gave 5.37 eV for the vacancy, against fcc Rh (space group Fm-3m). The cell's net moment changed by +3.00 μB. A lone vacancy's energy in this crystal may be very different, so nothing here counts as a value. A learned potential (PET-OMat) gave DFT its first guess. Seven further starting structures for DFT had a new bond between two of the vacancy's anions, or one anion moved into the empty site. Those gave no clearly lower form.", "The remaining notes are on the crystal's structure and ground state.", "The magnetic order is undecided, since the lowest states are too close to rank with confidence.", "A distortion to a lower symmetry strains the crystal by up to 0.7% and shifts atoms by up to 0.04 Å, which is averaged out in the structure that is given.", "Without a U, the gap in r²SCAN of a compound with moments on an open d shell can be several times too narrow.", "The ground state leaves out spin–orbit coupling, which is strong on Rh, and can change or remove the moments, and with them the order and any gap."]}, "run_times": {"this_property": ["The learned potential PET-OMat, relaxations of a supercell with a vacancy (65 atoms, 1 defect position): 35 s on 16 vCPUs (AMD EPYC).", "r²SCAN relaxation in a fixed cell, 11 runs (16 k-points, spin-polarised): from 2.6 min (66 atoms, 7 steps) to 9.8 min (65 atoms, 30 steps) on 16 vCPUs (AMD EPYC), summing to 54 min.", "r²SCAN single point, 14 runs (spin-polarised): from 13 s (22 atoms, 48 k-points) to 2.5 min (65 atoms, 48 k-points) on 16 vCPUs, summing to 17 min.", "Together these used 19 vCPU-hours.", "Its runs, timed or not, include those on the perfect crystal, but not any shared ones behind its element's energy."]}}